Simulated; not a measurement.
{"material": "In₀.₁₂₅Al₀.₈₇₅N/Al₀.₇₅Ga₀.₂₅N on AlN(0001)", "family": "junctions of wurtzite nitrides and oxides", "design": {"substrate": "AlN", "face": "0001", "first": "In0.125Al0.875N", "second": "Al0.75Ga0.25N"}, "junction": "In₀.₁₂₅Al₀.₈₇₅N/Al₀.₇₅Ga₀.₂₅N on AlN(0001)", "substrate": "AlN", "face": "0001", "method": "VASP. Each layer is strained to the substrate's lattice and relaxed in r²SCAN+rVV10. Its band edges are HSE06's, plus the shift that spin–orbit coupling gives the valence edge in r²SCAN. A superlattice of the two, relaxed in r²SCAN, lines them up. An alloy's conduction edge is the centre of its lowest unfolded valley.", "check_against_measurements": {"summary": "Against ten measured wurtzite junctions, all with GaN or ZnO as one side, changes in the barrier for holes were worse than predicting none. That comes from ScAlN on GaN, which missed a second-hand value (Jin et al., 2020, as quoted by Lonergan et al., 2026) by 0.79 eV. Our DFT code gives the same barrier within 0.01, and the cause is unchecked. Scandium was left out of these rules after that was seen. The other nine missed by 0.07 on average, where their measured barriers average only 0.11 and none is over 0.25, so they miss the bar too. Of four barriers for electrons, two came out at about half the measured value, and one at over twice it. Larger barriers are unchecked, and the gaps weren't scored.", "properties": {"barrier for electrons": {"bar": "missed, with only four measured junctions against the six needed, which were 0.18 eV off on barriers that average 0.33", "least_change_taken_as_resolved": "0.35 eV"}, "barrier for holes": {"bar": "missed, with an error in a change of 0.25 eV, or 0.09 without one junction with scandium, where predicting no change has 0.17 and the bar is half of that", "least_change_taken_as_resolved": "0.35 eV"}}, "failed": {"barrier for holes, counting one junction with scandium, which was then left out of the family": "an error in a change of 0.25 eV, against a bar of 0.09 and 0.17 for predicting no change"}}, "limits": "The atoms are at rest and the interfaces abrupt. Each layer is taken as coherent and uniform, whether or not it could be grown so. This method's gaps are mostly too small, by up to about 0.3 eV in cubic III–V compounds, 0.5 in cubic II–VI ones and 0.9 in ZnO, so it can close a narrow gap that is really open. On this polar face the layers' polarisation gives them fields. The barriers are the steps at the interfaces, without those. An alloy's small cell can split its top valence bands without any strain, which lifts its valence edge. The small cell also mixes the valleys, so the conduction edge can lie 0.3 eV above the cell's lowest level, and is then uncertain by about 0.1. The line-up is the mean over two cuts of the alloy's cell, of which the first is shown.", "definition": "A barrier is the step in energy that a carrier meets in passing from the first layer into the second, as the mean of the superlattice's two interfaces. For electrons it is the second layer's conduction edge less the first's, and for holes the first layer's valence edge less the second's.", "barriers_eV": {"HSE06": {"electrons": 0.367, "holes": 0.216}, "HSE06 with spin–orbit coupling": {"electrons": 0.367, "holes": 0.213}}, "alignment_as_calculated": "of type I, with both carriers in the first layer, though its smaller barrier is near enough to zero for the method's error to change the type", "fields_along_0001_in_the_superlattices_layers_MV_per_cm": [-0.7, 1.3], "first_layer": {"material": "In0.125Al0.875N", "cell": "one special quasirandom structure of 32 atoms", "unstrained_a_by_Vegards_law_A": 3.157, "mean_strain_in_plane_percent": -1.74, "strain_along_growth_axis_percent": 1.14, "mean_tensile_stress_in_plane_GPa": -8.2, "mean_bond_lengths_A": {"Al–N": 1.885, "In–N": 2.076}, "band_gap_eV": {"HSE06": 4.462, "HSE06 with spin–orbit coupling": 4.462}, "HSE06_valleys_above_conduction_edge_eV": {"Γ": [0.0], "U": [1.21, 1.26, 1.21], "K": [1.4], "M": [2.06, 2.16, 2.06]}, "r2SCAN_splitting_of_top_two_valence_bands_by_strain_and_the_cells_low_symmetry_eV": 0.077, "structure_before_relaxing": {"cell_A": [[6.204, 0.0, 0.0], [-3.102, 5.373, 0.0], [0.0, 0.0, 10.233]], "symbols": ["In", "N", "Al", "N", "Al", "N", "Al", "N", "Al", "N", "In", "N", "Al", "N", "Al", "N", "Al", "N", "Al", "N", "Al", "N", "Al", "N", "Al", "N", "Al", "N", "Al", "N", "Al", "N"], "positions_A": [[-0.0, 1.791, 1.279], [-0.0, 1.791, 3.198], [1.551, 0.895, 3.838], [1.551, 0.895, 0.64], [-0.0, 1.791, 6.396], [-0.0, 1.791, 8.315], [1.551, 0.895, 8.954], [1.551, 0.895, 5.756], [-1.551, 4.477, 1.279], [-1.551, 4.477, 3.198], [-0.0, 3.582, 3.838], [-0.0, 3.582, 0.64], [-1.551, 4.477, 6.396], [-1.551, 4.477, 8.315], [-0.0, 3.582, 8.954], [-0.0, 3.582, 5.756], [3.102, 1.791, 1.279], [3.102, 1.791, 3.198], [4.653, 0.895, 3.838], [4.653, 0.895, 0.64], [3.102, 1.791, 6.396], [3.102, 1.791, 8.315], [4.653, 0.895, 8.954], [4.653, 0.895, 5.756], [1.551, 4.477, 1.279], [1.551, 4.477, 3.198], [3.102, 3.582, 3.838], [3.102, 3.582, 0.64], [1.551, 4.477, 6.396], [1.551, 4.477, 8.315], [3.102, 3.582, 8.954], [3.102, 3.582, 5.756]]}, "structure_after_relaxing": {"cell_A": [[6.204, 0.0, 0.0], [-3.102, 5.373, 0.0], [0.0, 0.0, 10.241]], "symbols": ["In", "N", "Al", "N", "Al", "N", "Al", "N", "Al", "N", "In", "N", "Al", "N", "Al", "N", "Al", "N", "Al", "N", "Al", "N", "Al", "N", "Al", "N", "Al", "N", "Al", "N", "Al", "N"], "positions_A": [[-0.0, 1.782, 1.286], [-0.0, 1.664, 3.379], [1.564, 0.88, 3.88], [1.681, 0.839, 0.543], [0.0, 1.753, 6.446], [-0.0, 1.773, 8.353], [1.572, 0.89, 8.92], [1.561, 0.873, 5.794], [-1.556, 4.494, 1.21], [-1.668, 4.561, 3.104], [0.0, 3.639, 3.927], [0.0, 3.721, 0.556], [-1.578, 4.474, 6.457], [-1.576, 4.475, 8.335], [0.0, 3.596, 8.904], [0.0, 3.576, 6.029], [3.102, 1.781, 1.258], [3.102, 1.789, 3.208], [4.64, 0.88, 3.88], [4.523, 0.839, 0.543], [3.102, 1.793, 6.39], [3.102, 1.802, 8.282], [4.632, 0.89, 8.92], [4.643, 0.873, 5.794], [1.556, 4.494, 1.21], [1.668, 4.561, 3.104], [3.102, 3.6, 3.799], [3.102, 3.569, 0.624], [1.578, 4.474, 6.457], [1.576, 4.475, 8.335], [3.102, 3.57, 8.959], [3.102, 3.583, 5.736]]}}, "second_layer": {"material": "Al0.75Ga0.25N", "cell": "one special quasirandom structure of 32 atoms", "unstrained_a_by_Vegards_law_A": 3.122, "mean_strain_in_plane_percent": -0.64, "strain_along_growth_axis_percent": 0.47, "mean_tensile_stress_in_plane_GPa": -2.9, "mean_bond_lengths_A": {"Al–N": 1.885, "Ga–N": 1.936}, "band_gap_eV": {"HSE06": 5.045, "HSE06 with spin–orbit coupling": 5.042}, "HSE06_valleys_above_conduction_edge_eV": {"Γ": [0.0], "U": [1.04, 1.05, 1.03], "K": [1.27], "M": [1.9, 1.92, 1.9]}, "r2SCAN_splitting_of_top_two_valence_bands_by_strain_and_the_cells_low_symmetry_eV": 0.013, "structure_before_relaxing": {"cell_A": [[6.204, 0.0, 0.0], [-3.102, 5.373, 0.0], [0.0, 0.0, 10.085]], "symbols": ["Al", "N", "Al", "N", "Al", "N", "Ga", "N", "Al", "N", "Ga", "N", "Al", "N", "Al", "N", "Al", "N", "Al", "N", "Al", "N", "Ga", "N", "Al", "N", "Al", "N", "Ga", "N", "Al", "N"], "positions_A": [[-0.0, 1.791, 1.261], [-0.0, 1.791, 3.152], [1.551, 0.895, 3.782], [1.551, 0.895, 0.63], [-0.0, 1.791, 6.303], [-0.0, 1.791, 8.194], [1.551, 0.895, 8.824], [1.551, 0.895, 5.673], [-1.551, 4.477, 1.261], [-1.551, 4.477, 3.152], [-0.0, 3.582, 3.782], [-0.0, 3.582, 0.63], [-1.551, 4.477, 6.303], [-1.551, 4.477, 8.194], [-0.0, 3.582, 8.824], [-0.0, 3.582, 5.673], [3.102, 1.791, 1.261], [3.102, 1.791, 3.152], [4.653, 0.895, 3.782], [4.653, 0.895, 0.63], [3.102, 1.791, 6.303], [3.102, 1.791, 8.194], [4.653, 0.895, 8.824], [4.653, 0.895, 5.673], [1.551, 4.477, 1.261], [1.551, 4.477, 3.152], [3.102, 3.582, 3.782], [3.102, 3.582, 0.63], [1.551, 4.477, 6.303], [1.551, 4.477, 8.194], [3.102, 3.582, 8.824], [3.102, 3.582, 5.673]]}, "structure_after_relaxing": {"cell_A": [[6.204, 0.0, 0.0], [-3.102, 5.373, 0.0], [0.0, 0.0, 10.094]], "symbols": ["Al", "N", "Al", "N", "Al", "N", "Ga", "N", "Al", "N", "Ga", "N", "Al", "N", "Al", "N", "Al", "N", "Al", "N", "Al", "N", "Ga", "N", "Al", "N", "Al", "N", "Ga", "N", "Al", "N"], "positions_A": [[0.001, 1.794, 1.264], [0.003, 1.752, 3.15], [1.551, 0.893, 3.774], [1.554, 0.898, 0.689], [0.001, 1.785, 6.287], [-0.001, 1.828, 8.176], [1.553, 0.898, 8.829], [1.551, 0.891, 5.681], [-1.554, 4.474, 1.252], [-1.586, 4.497, 3.14], [-0.002, 3.583, 3.773], [-0.003, 3.579, 0.644], [-1.557, 4.478, 6.299], [-1.554, 4.439, 8.198], [-0.007, 3.58, 8.833], [-0.033, 3.565, 5.714], [3.1, 1.797, 1.276], [3.099, 1.792, 3.172], [4.653, 0.896, 3.762], [4.65, 0.9, 0.701], [3.102, 1.793, 6.272], [3.102, 1.832, 8.163], [4.65, 0.906, 8.843], [4.654, 0.93, 5.659], [1.553, 4.471, 1.249], [1.585, 4.493, 3.144], [3.104, 3.582, 3.765], [3.105, 3.576, 0.64], [1.559, 4.478, 6.307], [1.553, 4.441, 8.259], [3.108, 3.578, 8.835], [3.137, 3.566, 5.654]]}}, "superlattice_before_relaxing": {"cell_A": [[6.204, 0.0, 0.0], [-3.102, 5.373, 0.0], [0.0, 0.0, 30.502]], "symbols": ["In", "N", "Al", "N", "Al", "N", "Al", "N", "Al", "N", "In", "N", "Al", "N", "Al", "N", "Al", "N", "Al", "N", "Al", "N", "Al", "N", "Al", "N", "Al", "N", "Al", "N", "Al", "N", "In", "N", "Al", "N", "Al", "N", "In", "N", "Al", "N", "Al", "N", "Al", "N", "Al", "N", "Al", "N", "Al", "N", "Al", "N", "Ga", "N", "Al", "N", "Ga", "N", "Al", "N", "Al", "N", "Al", "N", "Al", "N", "Al", "N", "Ga", "N", "Al", "N", "Al", "N", "Ga", "N", "Al", "N", "Al", "N", "Al", "N", "Al", "N", "Ga", "N", "Al", "N", "Al", "N", "Al", "N", "Al", "N"], "positions_A": [[0.0, 1.782, 1.286], [0.0, 1.664, 3.379], [1.564, 0.88, 3.88], [1.681, 0.839, 0.543], [-0.0, 1.753, 6.446], [-0.0, 1.773, 8.353], [1.572, 0.89, 8.92], [1.561, 0.873, 5.794], [-1.556, 4.494, 1.21], [-1.668, 4.561, 3.104], [-0.0, 3.639, 3.927], [-0.0, 3.721, 0.556], [-1.578, 4.474, 6.457], [-1.576, 4.475, 8.335], [0.0, 3.596, 8.904], [0.0, 3.576, 6.029], [3.102, 1.781, 1.258], [3.102, 1.789, 3.208], [4.64, 0.88, 3.88], [4.523, 0.839, 0.543], [3.102, 1.793, 6.39], [3.102, 1.802, 8.282], [4.632, 0.89, 8.92], [4.643, 0.873, 5.794], [1.556, 4.494, 1.21], [1.668, 4.561, 3.104], [3.102, 3.6, 3.799], [3.102, 3.569, 0.624], [1.578, 4.474, 6.457], [1.576, 4.475, 8.335], [3.102, 3.57, 8.959], [3.102, 3.583, 5.736], [0.0, 1.782, 11.527], [0.0, 1.664, 13.62], [1.564, 0.88, 14.121], [1.681, 0.839, 10.785], [-1.556, 4.494, 11.451], [-1.668, 4.561, 13.345], [-0.0, 3.639, 14.168], [-0.0, 3.721, 10.798], [3.102, 1.781, 11.499], [3.102, 1.789, 13.449], [4.64, 0.88, 14.121], [4.523, 0.839, 10.785], [1.556, 4.494, 11.451], [1.668, 4.561, 13.345], [3.102, 3.6, 14.04], [3.102, 3.569, 10.865], [0.001, 1.794, 16.626], [0.003, 1.752, 18.512], [1.551, 0.893, 19.136], [1.554, 0.898, 16.051], [0.001, 1.785, 21.649], [-0.001, 1.828, 23.538], [1.553, 0.898, 24.191], [1.551, 0.891, 21.043], [-1.554, 4.474, 16.614], [-1.586, 4.497, 18.502], [-0.002, 3.583, 19.135], [-0.003, 3.579, 16.006], [-1.557, 4.478, 21.661], [-1.554, 4.439, 23.56], [-0.007, 3.58, 24.195], [-0.033, 3.565, 21.076], [3.1, 1.797, 16.638], [3.099, 1.792, 18.534], [4.653, 0.896, 19.124], [4.65, 0.9, 16.063], [3.102, 1.793, 21.634], [3.102, 1.832, 23.525], [4.65, 0.906, 24.205], [4.654, 0.93, 21.021], [1.553, 4.471, 16.611], [1.585, 4.493, 18.506], [3.104, 3.582, 19.127], [3.105, 3.576, 16.002], [1.559, 4.478, 21.669], [1.553, 4.441, 23.621], [3.108, 3.578, 24.197], [3.137, 3.566, 21.016], [0.001, 1.794, 26.72], [0.003, 1.752, 28.606], [1.551, 0.893, 29.229], [1.554, 0.898, 26.145], [-1.554, 4.474, 26.707], [-1.586, 4.497, 28.595], [-0.002, 3.583, 29.228], [-0.003, 3.579, 26.1], [3.1, 1.797, 26.731], [3.099, 1.792, 28.628], [4.653, 0.896, 29.218], [4.65, 0.9, 26.156], [1.553, 4.471, 26.704], [1.585, 4.493, 28.599], [3.104, 3.582, 29.221], [3.105, 3.576, 26.096]]}, "superlattice_after_relaxing": {"cell_A": [[6.204, 0.0, 0.0], [-3.102, 5.373, 0.0], [0.0, 0.0, 30.502]], "symbols": ["In", "N", "Al", "N", "Al", "N", "Al", "N", "Al", "N", "In", "N", "Al", "N", "Al", "N", "Al", "N", "Al", "N", "Al", "N", "Al", "N", "Al", "N", "Al", "N", "Al", "N", "Al", "N", "In", "N", "Al", "N", "Al", "N", "In", "N", "Al", "N", "Al", "N", "Al", "N", "Al", "N", "Al", "N", "Al", "N", "Al", "N", "Ga", "N", "Al", "N", "Ga", "N", "Al", "N", "Al", "N", "Al", "N", "Al", "N", "Al", "N", "Ga", "N", "Al", "N", "Al", "N", "Ga", "N", "Al", "N", "Al", "N", "Al", "N", "Al", "N", "Ga", "N", "Al", "N", "Al", "N", "Al", "N", "Al", "N"], "positions_A": [[-0.001, 1.769, 1.307], [-0.0, 1.671, 3.399], [1.565, 0.89, 3.893], [1.678, 0.838, 0.552], [-0.0, 1.758, 6.446], [-0.0, 1.776, 8.351], [1.572, 0.892, 8.912], [1.562, 0.878, 5.803], [-1.568, 4.504, 1.241], [-1.676, 4.572, 3.128], [-0.001, 3.649, 3.928], [-0.001, 3.728, 0.658], [-1.578, 4.478, 6.458], [-1.576, 4.478, 8.333], [-0.0, 3.598, 8.896], [-0.0, 3.581, 6.032], [3.101, 1.785, 1.256], [3.102, 1.795, 3.214], [4.639, 0.89, 3.893], [4.524, 0.837, 0.55], [3.102, 1.797, 6.395], [3.102, 1.805, 8.282], [4.632, 0.892, 8.912], [4.641, 0.878, 5.803], [1.567, 4.504, 1.241], [1.675, 4.572, 3.128], [3.102, 3.604, 3.815], [3.101, 3.579, 0.631], [1.577, 4.477, 6.458], [1.576, 4.478, 8.332], [3.102, 3.573, 8.951], [3.102, 3.586, 5.746], [-0.0, 1.782, 11.508], [-0.0, 1.664, 13.6], [1.567, 0.881, 14.09], [1.681, 0.84, 10.774], [-1.556, 4.494, 11.434], [-1.671, 4.561, 13.325], [0.0, 3.641, 14.138], [-0.0, 3.722, 10.788], [3.102, 1.783, 11.48], [3.102, 1.79, 13.424], [4.637, 0.881, 14.092], [4.523, 0.84, 10.774], [1.556, 4.495, 11.434], [1.671, 4.561, 13.325], [3.102, 3.598, 14.019], [3.102, 3.57, 10.852], [0.002, 1.745, 16.63], [0.003, 1.722, 18.518], [1.554, 0.888, 19.151], [1.567, 0.871, 15.996], [0.001, 1.784, 21.649], [0.001, 1.829, 23.533], [1.551, 0.896, 24.191], [1.554, 0.89, 21.05], [-1.576, 4.476, 16.659], [-1.602, 4.496, 18.532], [-0.003, 3.567, 19.116], [0.001, 3.574, 16.239], [-1.553, 4.473, 21.658], [-1.55, 4.439, 23.554], [-0.006, 3.579, 24.192], [-0.033, 3.559, 21.064], [3.101, 1.784, 16.61], [3.1, 1.785, 18.519], [4.651, 0.892, 19.142], [4.638, 0.871, 16.0], [3.102, 1.788, 21.649], [3.102, 1.829, 23.532], [4.654, 0.905, 24.2], [4.652, 0.93, 21.03], [1.576, 4.475, 16.663], [1.602, 4.493, 18.541], [3.105, 3.568, 19.153], [3.102, 3.577, 15.957], [1.554, 4.472, 21.666], [1.551, 4.44, 23.615], [3.109, 3.58, 24.185], [3.138, 3.556, 21.032], [0.001, 1.8, 26.725], [0.0, 1.763, 28.619], [1.572, 0.894, 29.187], [1.55, 0.901, 26.142], [-1.557, 4.473, 26.694], [-1.592, 4.494, 28.576], [0.0, 3.608, 29.222], [-0.003, 3.581, 26.092], [3.102, 1.806, 26.706], [3.101, 1.809, 28.586], [4.631, 0.894, 29.184], [4.654, 0.904, 26.148], [1.557, 4.472, 26.688], [1.592, 4.493, 28.573], [3.101, 3.581, 29.219], [3.105, 3.581, 26.073]]}, "run_times": ["r²SCAN+rVV10 relaxation of a strained layer in VASP, 2 runs (32 atoms): 926 to 1,829 s each on 16 vCPUs (AMD EPYC).", "r²SCAN and HSE06 levels of a strained layer in VASP, 2 runs (32 atoms): 829 to 957 s each on 16 vCPUs (AMD EPYC, Intel Xeon).", "r²SCAN levels of a strained layer, without and with spin–orbit coupling, in VASP, 2 runs (32 atoms): 460 to 516 s each on 16 vCPUs (AMD EPYC, Intel Xeon).", "r²SCAN relaxation of the superlattice in VASP, 2 runs (96 atoms): 916 to 1,389 s each on 60 vCPUs (AMD EPYC, Intel Xeon)."]}